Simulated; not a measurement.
{"property": "charge levels of a point defect", "host": "orthorhombic Si₂N₂O", "formula": "Si2N2O", "space_group": "Cmc2_1", "defect": "B on a site of Si", "symbol": "B_Si", "method": "The defects' values and the gaps are calculated by DFT, and not measured. The main ones are the hybrid HSE06's, with PBE0's and r²SCAN's beside them where those were obtained. The program is the DFT code, a plane-wave PAW code, at 420 eV, with one mean-value k-point in each supercell. In every functional the cell is held at r²SCAN's lattice, and the host's sites and the distances between them are r²SCAN's. At each charge r²SCAN relaxed many starts in the small cell (sites, bonds made or broken, spins and random moves), and the best of those in the main cell. HSE06 then relaxed the best few at the charges that might be stable, with further starts where a carrier might settle on one atom. PBE0, whose gap is wider, relaxed HSE06's lowest states again. Charged cells have Kumagai and Oba's correction (Phys. Rev. B 89, 195205), by our own code, with the static permittivity. Band edges are the perfect crystal's in the same functional, a hybrid's from a coarse mesh plus r²SCAN's change to a fine one, and they aren't shifted to the measured gap. As a check of the size, r²SCAN's lowest structures were relaxed again in the large cell. There is no spin–orbit coupling, dispersion term or vibrational energy. Each run's spin is collinear and fixed. Open shells with no net spin were tried only on dangling bonds in a covalent crystal, or where some moments had turned over by themselves. Holes on separate anions were mostly tried only with parallel spins, so their net spin is undecided.", "known_error": "Against 60 measured levels of pairs, most of them in Si and none a deep one in an oxide, this method's HSE06 missed by 0.09 eV on average and by at most 0.42, so close levels or spins may be in the wrong order, and 14 of the 60 came out metastable or at or beyond a band's edge. Against 18 measured binding energies HSE06 missed by 0.21 eV on average and by at most 0.74, nearly always binding too strongly. Other functionals' values weren't checked against measurements. Levels in wide-gap oxides and nitrides are probably less sure, since they move with the share of exact exchange. The large cell moved about 95% of r²SCAN's levels and bindings by 0.09 eV or less, though it tends to move a layered host's further. Searching 61 defects again, with three times the random moves, found a lower state in HSE06 for 5 of them, by 0.2 to 0.5 eV, and at 7 of 183 stable charges.", "definitions": "Each charge has the lowest sites, shape and spin that were found for it, so a level may join states on unlike sites. Levels are thermodynamic. Stable charges, structures and unlabelled values are HSE06's. A level at or just beyond an edge is of a localised state, and may lie inside the real gap, above all where HSE06's is too narrow. Another functional's values are for the same charges, from its own valence band, and may lie outside its own gap. They're left out where no such state was obtained in it, or its lowest isn't counted. A state isn't counted if a carrier has over 30% of its weight spread on the far half of the atoms, so shallow, hydrogen-like levels are missing, and such a donor or acceptor shows as charged across the gap. Nor is one in which the host breaks down at an extreme charge, by joining its anions with more holes than the parts bring or by further atoms leaving their sites, though most that have a milder charge's shape do count, as do most pairs with v_O at +2. Such states weren't searched in full. A state's energy is its cell's less the perfect cell's, with its electrons exchanged at the valence band's top and no reservoir for its atoms. Its nearest atoms are in Å from its middle. An atom's moment is the spin in its share of the cell, which can be a neighbour's dangling bond's. A small v is a vacancy.", "notes_with_values_in_HSE06_unless_they_name_another_method": [], "band_gap_eV": {"HSE06": 6.61, "PBE0": 7.36, "r2SCAN": 5.61}, "stable_charges_in_HSE06": [1, 0, -1], "charge_transition_levels": [{"transition": "(+1/0)", "above_valence_band_eV": {"HSE06": 0.27, "PBE0": 0.65, "r2SCAN": -0.18, "r2SCAN_in_the_large_cell": -0.19}, "below_conduction_band_in_HSE06_eV": 6.33}, {"transition": "(0/-1)", "above_valence_band_eV": {"HSE06": 1.09, "PBE0": 1.47, "r2SCAN": 0.6, "r2SCAN_in_the_large_cell": 0.6}, "below_conduction_band_in_HSE06_eV": 5.52}], "states": [{"method": "HSE06", "charge": 2, "stable_for_fermi_levels_eV": null, "net_spin_μB": 3, "structure": "One B lies on a 4-fold site of Si, with 1 O at 1.44 Å and 3 N at 1.52 to 1.64 Å. Its largest moments, in μB, are 0.81 on N, 0.78 on N and 0.66 on N.", "energy_eV": {"HSE06": 484.29}, "of_which_Kumagai_Oba_correction_eV": 0.845}, {"method": "HSE06", "charge": 1, "stable_for_fermi_levels_eV": [0.0, 0.27], "net_spin_μB": 2, "structure": "One B lies on a 4-fold site of Si, with 1 O at 1.42 Å and 3 N at 1.53 to 1.65 Å. Its largest moments, in μB, are 0.81 on N and 0.77 on N.", "energy_eV": {"HSE06": 483.665}, "of_which_Kumagai_Oba_correction_eV": 0.196, "nearest_atoms": ["B 0.00 0.00 0.00", "O 1.38 0.35 0.09", "N -0.44 -1.30 0.69", "N -0.43 -0.08 -1.57", "N -0.81 1.26 0.69"], "next_state_found": {"method": "HSE06", "higher_by_eV": {"HSE06": 0.17}, "net_spin_μB": 2, "structure": "One B lies on a 4-fold site of Si, with 1 O at 1.42 Å and 3 N at 1.52 to 1.66 Å. Its largest moments, in μB, are 0.82 on N and 0.80 on N."}}, {"method": "HSE06", "charge": 0, "stable_for_fermi_levels_eV": [0.27, 1.09], "net_spin_μB": 1, "structure": "One B lies on a 4-fold site of Si, with 1 O at 1.45 Å and 3 N at 1.56 to 1.70 Å. Its largest moments, in μB, are 0.79 on N.", "energy_eV": {"HSE06": 483.937}, "of_which_Kumagai_Oba_correction_eV": 0, "nearest_atoms": ["B 0.00 0.00 0.00", "O -1.38 -0.35 0.26", "N 0.39 0.05 -1.51", "N 0.43 1.29 0.75", "N 0.84 -1.28 0.76"], "next_state_found": {"method": "HSE06", "higher_by_eV": {"HSE06": 0.04}, "net_spin_μB": 1, "structure": "One B lies on a 4-fold site of Si, with 1 O at 1.45 Å and 3 N at 1.56 to 1.67 Å. Its largest moments, in μB, are 0.80 on N."}}, {"method": "HSE06", "charge": -1, "stable_for_fermi_levels_eV": [1.09, 6.61], "net_spin_μB": 0, "structure": "One B lies on a 4-fold site of Si, with 1 O at 1.48 Å and 3 N at 1.59 to 1.60 Å.", "energy_eV": {"HSE06": 485.023}, "of_which_Kumagai_Oba_correction_eV": 0.32, "nearest_atoms": ["B 0.00 0.00 0.00", "O -1.44 -0.27 0.21", "N 0.34 0.12 -1.55", "N 0.36 1.39 0.71", "N 0.83 -1.18 0.70"]}, {"method": "HSE06", "charge": -2, "stable_for_fermi_levels_eV": null, "net_spin_μB": 1, "structure": "One B lies on a 4-fold site of Si, with 1 O at 1.46 Å and 3 N at 1.59 to 1.61 Å. Its largest moments, in μB, are 0.27 on Si and 0.23 on Si.", "energy_eV": {"HSE06": 492.309}, "of_which_Kumagai_Oba_correction_eV": 1.092}, {"method": "HSE06", "charge": -3, "stable_for_fermi_levels_eV": null, "net_spin_μB": 0, "structure": "One B lies on a 4-fold site of Si, with 1 O at 1.43 Å and 3 N at 1.59 to 1.62 Å. Of the host's other atoms, these have drawn together: Si–Si from 2.94 to 2.29 Å.", "energy_eV": {"HSE06": 498.915}, "of_which_Kumagai_Oba_correction_eV": 2.367}], "search": {"charges_tried": [-3, -2, -1, 0, 1, 2], "r2SCAN_relaxations_in_the_small_cell": 406, "r2SCAN_relaxations_in_the_main_cell": 23, "HSE06_relaxations": 25}, "host_crystal": {"lattice": "relaxed in r²SCAN", "primitive_cell_Å": ["0.0000 0.0000 4.8561", "4.4422 2.7507 0.0000", "-4.4422 2.7507 0.0000"], "atoms_Å": ["Si -2.8714 3.5795 4.8557", "Si 2.8714 1.9219 2.4276", "Si 2.8714 3.5795 4.8557", "Si -2.8714 1.9219 2.4276", "O 0.0000 1.1598 0.2482", "O 0.0000 4.3416 2.6763", "N -2.5025 3.4336 3.1812", "N 2.5025 2.0679 0.7531", "N 2.5025 3.4336 3.1812", "N -2.5025 2.0679 0.7531"], "static_permittivity_in_r2SCAN_xx_yy_zz": [5.3, 6.1, 6.4], "supercells": {"small": {"atoms": 80, "nearest_image_Å": 10.4}, "main": {"atoms": 160, "nearest_image_Å": 13.5, "matrix": [[-2, 2, 1], [-2, -2, -1], [0, -2, 1]], "k_point": [0.23, 0.27, -0.25]}, "large": {"atoms": 320, "nearest_image_Å": 17.2}}}, "run_times": ["search of many r²SCAN relaxations, four at a time, in the small cell, 6 runs (80 atoms): 591 to 1,765 s each on 16 vCPUs (AMD EPYC).", "r²SCAN relaxation, in the main cell, 24 runs: 28 to 156 s each on 8 vCPUs (AMD EPYC).", "HSE06 band edges, in the primitive cell (10 atoms): 25 s on 32 vCPUs (AMD EPYC).", "r²SCAN band edges, in the primitive cell, 2 runs (10 atoms): 5 to 22 s each on 32 vCPUs (AMD EPYC).", "HSE06 relaxation, in the main cell, 26 runs: 5 to 20 s each on one H100.", "r²SCAN relaxation, in the large cell, 6 runs: 4 to 12 s each on one H100.", "PBE0 relaxation, in the main cell, 7 runs: 5 to 12 s each on one H100.", "PBE0 band edges, in the primitive cell (10 atoms): 18 s on 32 vCPUs (AMD EPYC)."]}